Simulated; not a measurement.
{"fragment": "CH2C(C)CC(CH)CH2", "formula": "C7H5", "face": "Ru(10-15)", "about": "Part of a network of reactions for the thermal atomic layer deposition of Ru on itself. The slab was cut from the crystal at rev-vdW-DF2's lattice (a = 2.711, c = 4.276 Å), and is 7.2 Å thick, with its lowest 50% of atoms held. It has narrow (0001) terraces, between steps of both close-packed sorts. In rev-vdW-DF2's tests of this slab with Cl, CO and an adatom, a finer k-mesh than the energies' moved an energy of adsorption by up to 0.01 eV (0.6%), a wider cell (where the site was the same) by 0.01 eV (0.6%), and more held layers by 0.13 eV (7.0%), where the percentages are of those energies' mean size.", "method": "Plane-wave PAW DFT. rev-vdW-DF2 made the structures and vibrations, from starts that learned potentials proposed, and r²SCAN+rVV10, optB88-vdW and RPBE are single points on those structures. optB88-vdW is close kin to rev-vdW-DF2, so their agreement shows little, and RPBE has no dispersion, so it binds large fragments too weakly. A star marks what is adsorbed. Each fragment is alone in its cell on a clean face, where a film that grows is crowded and rough. Energies are electronic, with no zero-point energy unless they say so. The slab is Ru80, with its lowest 40 atoms held, in a cell of 1.35 nm² by 22.5 Å, with a dipole correction. Its k-mesh is 2×2 shifted for structures and 3×3 for energies, which are extrapolated from a Gaussian smearing of 0.2 eV. Each energy had a search for lower electronic states. rev-vdW-DF2's also tested for a magnet, and the other methods have spin only where it found one. Free molecules and solids were relaxed in rev-vdW-DF2 too, in cells and meshes of their own, and each method has one cutoff for them and the slab. Atoms count as bonded within 1.22 times the sum of their covalent radii plus 0.1 Å, and hollows of different stacking aren't told apart. Wavenumbers are with the slab held still, so by the reduced mass the stretch of a bond to one of its atoms is too low, by up to about half where that atom is much the lighter.", "search": "The learned potential PET-MAD relaxed 112 starts, which were made by docking it at random sites. It then tried 96 changes to the lowest. Another learned potential relaxed 144 more starts. DFT relaxed 5 of the proposed structures.", "known_errors": ["Against 9 binding energies of H, O and small molecules on Ru, Rh and Ir, derived from measurements, the mean absolute error was 0.33 eV (29% of the mean size) in rev-vdW-DF2, 0.49 (43%) in r²SCAN+rVV10, 0.33 (29%) in optB88-vdW and 0.29 (25%) in RPBE. In rev-vdW-DF2, all of them were too strong. RPBE's error is mostly that of NH₃ and two alkanes, which it binds too weakly or not at all. In rev-vdW-DF2, 7 differences between them of over 0.2 eV (0.61 on average) were 25% off, and 100% had the right sign. So rev-vdW-DF2 missed our pass mark (0.2 eV and 25%, with differences under 50% off and 85% right in sign). Trends between faces are barely tested. No measured case had a halogen, a precursor or a large ligand, or was on Mo or a compound.", "A random 75 early fragments were searched again, about three times as hard and from another seed. In rev-vdW-DF2 that found a state over 0.1 eV lower (3% of a mean formation energy) in 6 of them, by at most 0.8 eV. The larger ones among them had had about 50 to 65 starts on PET-MAD, where later ones have 112."], "first_starts_that_became_something_else_on_PET-MAD": {"cyclo[C(CH2)CC(CH2)CCH]*": 5, "cyclo[C(CC(C)(CH2))CH2CH]*": 2, "CH2C(CH)CCCCH2*": 2, "cyclo[C(C)CC(CH2)CHCH2]*": 2, "others": 8}, "formation_energy_eV": {"reaction": "7 CH4(g) → CH2C(C)CC(CH)CH2* + 11.5 H2(g)", "rev-vdW-DF2": 6.0, "r²SCAN+rVV10": 6.67, "optB88-vdW": 6.21, "RPBE": 8.84, "range": "2.84 eV, 41% of their mean size (0.67 eV without RPBE)", "signs": "agree"}, "in_rev-vdW-DF2": {"bonded": "C to 3 Ru; C to 1 Ru (×2); C to 2 Ru (×2)", "bonds_to_the_slab_Å": {"C1–Ru(s)": [1.96, 1.97, 2.18], "C3–Ru(s)": [2.22], "C6–Ru(s)": [1.99, 2.27], "C8–Ru(s)": [2.06, 2.13], "C10–Ru(s)": [2.22]}, "own_bonds_Å": {"C1–C2": 1.44, "C2–C3": 1.43, "C2–C6": 1.47, "C6–C7": 1.45, "C7–C8": 1.46, "C7–C10": 1.45}, "bader_charge_e": -1.31, "bader_charges_e": {"C1": -0.5, "C2": -0.03, "C3": -0.16, "C6": -0.3, "C7": -0.02, "C8": -0.33, "C10": -0.16}, "work_function_eV": {"clean": 4.87, "with_it": 4.56}, "d_band_centre_of_the_bonded_atoms_when_clean_eV": -1.45, "largest_move_of_a_slab_atom_Å": 0.17, "wavenumbers_cm-1": "135 209 256 269 309 322 336 388 393 438 491 530 569 601 635 674 685 732 829 862 892 942 993 1011 1083 1197 1232 1275 1346 1406 1412 2957 2990 2997 3063 3087", "poses_and_their_eV_above_it_on_the_structures_mesh": [["C to 3 Ru; C to 1 Ru (×2); C to 2 Ru (×2)", 0.0], ["C to 4 Ru; C to 1 Ru (×4); C to 2 Ru; C to 3 Ru", 0.1], ["C to 3 Ru; C to 1 Ru (×3); C to 2 Ru (×2)", 0.15], ["C to 4 Ru; C to 1 Ru (×3); C to 2 Ru (×2)", 0.31], ["C to 4 Ru; C to 2 Ru (×3); C to 1 Ru (×3)", 0.33]], "structure_Å": "C1 0.00 0.00 -0.04; C2 0.89 0.45 1.00; C3 1.73 -0.42 1.77; H4 2.33 0.03 2.56; H5 1.32 -1.41 1.97; C6 0.99 1.89 0.76; C7 0.01 2.93 0.95; C8 0.46 4.30 0.67; H9 -0.01 5.07 1.29; C10 -1.34 2.71 1.43; H11 -1.78 3.56 1.96; H12 -1.53 1.75 1.91; Ru(s) 0.35 1.66 -1.41; Ru(s) 0.67 -1.14 -1.50; Ru(s) -1.86 0.02 -0.65; Ru(s) 2.95 -0.77 -0.06; Ru(s) 2.76 1.96 -0.16; Ru(s) 0.02 4.36 -1.41; Ru(s) 2.32 4.61 -0.15; Ru(s) -2.06 2.75 -0.67"}, "run_times": ["a search for a fragment's poses with the learned potential PET-MAD (92 atoms): 593 s on 16 vCPUs (AMD EPYC).", "relaxations with a learned potential, and not DFT (92 atoms): 27 s on one shared H100.", "rev-vdW-DF2 relaxation of a slab, 6 runs (80 to 92 atoms): 45 to 277 s each on 16 vCPUs (AMD EPYC, Intel Xeon).", "rev-vdW-DF2 single point on a slab, with a search for lower electronic states, 4 runs (80 to 92 atoms): 29 to 701 s each on 16 vCPUs (AMD EPYC).", "r²SCAN+rVV10 single point on a slab, with a search for lower electronic states, 2 runs (80 to 92 atoms): 156 to 185 s each on 16 vCPUs (AMD EPYC).", "optB88-vdW single point on a slab, with a search for lower electronic states, 2 runs (80 to 92 atoms): 54 to 122 s each on 16 vCPUs (AMD EPYC).", "RPBE single point on a slab, with a search for lower electronic states, 2 runs (80 to 92 atoms): 37 to 113 s each on 16 vCPUs (AMD EPYC).", "rev-vdW-DF2 force constants of an adsorbate by finite differences in the DFT code, 2 runs (92 atoms): 780 to 1,063 s each on 16 vCPUs (AMD EPYC, Intel Xeon)."]}